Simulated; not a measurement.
{"formula": "Y3Pt2Al9", "space_group": "Immm", "property": "Bader charges", "method": {"name": "r²SCAN, with Bader's analysis of the density", "program": "our DFT code", "known_error": "In our tests on over 100 crystals, our DFT code's and VASP's mean charges of an element differed by 0.01 e in the median, and by about 0.3 e at most, in perchlorates, where our DFT code's match a calculation with all the electrons."}, "notes": ["Sites are numbered by element in the order of the structure's list, and are given only where an element's atoms differ by 0.05 e or more.", "A Bader charge is not an oxidation state: in a salt it's usually smaller, and in an alloy it also counts how the atoms share the space.", "Our own script averages the atoms' charges, and gives any maximum of the density on a bond between two like atoms of a non-metal or metalloid to those atoms.", "Electrons between the atoms, as in an electride, count as an atom's unless the density has a maximum there.", "The values leave out spin–orbit coupling."], "structure": {"cell": {"a": 4.235, "b": 10.021, "c": 12.309}, "sites": [["Y", "2a", 0, 0, 0], ["Y", "4i", 0, 0, 0.3122], ["Pt", "4h", 0, 0.2136, 0.5], ["Al", "2d", 0.5, 0, 0.5], ["Al", "8l", 0, 0.2822, 0.125], ["Al", "8l", 0, 0.3687, 0.3385]], "relaxed_in": "r²SCAN", "starting_structure": "a calculated one from the Alexandria database"}, "values": {"mean_charges_e": {"Y": 1.57, "Pt": -4.22, "Al": 0.41}, "charges_of_unlike_sites_e": {"Al1": 0.24, "Al2": 0.76, "Al3": 0.11}, "mean_basin_volumes_Å3": {"Y": 16.0, "Pt": 36.8, "Al": 15.5}}, "ground_state": {"method": "r²SCAN", "program": "our DFT code", "energy_above_hull_meV_per_atom": 62, "magnetic_order": "none"}, "run_times": {"this_property": ["Our DFT code, r²SCAN single point with Bader charges (14 atoms, 375 k-points): 27 s on 16 vCPUs (AMD EPYC)."]}}